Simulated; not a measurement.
{"formula": "Y3Al5O12", "space_group": "Ia-3d", "property": "the optical frequencies, with the atoms that move in each", "method": {"name": "lattice dynamics at Γ, starting from the crystal as relaxed in PBE+D3", "program": "our DFT code", "run_in": "PBE+D3", "as_run": ["Our DFT code calculated the vibrations at Γ by perturbation theory in PBE+D3, for the relaxed crystal."], "in_general": "The harmonic frequencies at the zone centre of the primitive cell are calculated in the ground state's own method and magnetic order, for a metal or an insulator. They leave out the longitudinal shift, anharmonicity and the rest of the zone, so they can't show that a crystal is stable. Against 15 or more crystals' measurements, r²SCAN's and HSE06's highest frequency was typically 2 or 3% off, more if soft. Our DFT code gives the force constants, or VASP the forces on displaced atoms, from which our own scripts take them. The scripts impose the crystal's symmetry and the acoustic sum rule, and find the modes."}, "notes": ["Our DFT code calculated the vibrations at Γ by perturbation theory in PBE+D3, for the relaxed crystal."], "values": {"lowest_optical_vibration_at_Γ_in_cm⁻¹": 116, "highest_vibration_at_Γ_without_the_longitudinal_shift_in_cm⁻¹": 847}, "structure": {"cell": {"a": 12.03}, "sites": [["Y", "24c", 0.125, 0, 0.25], ["Al", "16a", 0, 0, 0], ["Al", "24d", 0.375, 0, 0.25], ["O", "96h", 0.0304, 0.0511, 0.649]], "relaxed_in": "PBE+D3", "starting_structure": "a measured one from the Crystallography Open Database"}, "notes_on_the_results": {"notes": ["Optical vibrations at Γ in cm⁻¹, each with the element that has the largest share of its kinetic energy: 116 (×3, 82% Y), 128 (×3, 88% Y), 136 (×3, 94% Y), 137 (×3, 92% Y), 143 (×3, 92% Y), 155 (×3, 61% Y), 156 (×2, 68% Y), 162 (50% Y), 170 (76% Y), 170 (×3, 36% Al), 181 (×3, 71% Y), 209 (×3, 74% Y), 210 (×2, 63% Y), 211 (×3, 38% Al), 213 (×3, 45% Y), 215 (×3, 46% Al), 233 (×3, 49% O), 249 (×2, 40% Al), 252 (×3, 62% O), 253 (×3, 42% Y), 254 (60% O), 268 (×3, 65% Al), 275 (×3, 49% O), 281 (×3, 61% O), 283 (×3, 79% O), 293 (×3, 92% O), 300 (×3, 74% O), 304 (×2, 100% O), 309 (55% O), 316 (×3, 47% Al), 321 (86% O), 322 (×3, 56% O), 328 (×2, 75% O), 328 (×2, 55% Al), 345 (×3, 66% O), 353 (×3, 84% O), 355 (×2, 89% O), 358 (100% O), 359 (×3, 69% O), 359 (×3, 54% O), 366 (×3, 77% O), 372 (×3, 93% O), 373 (×3, 79% O), 376 (87% O), 379 (×3, 58% O), 387 (×2, 83% O), 389 (55% Al), 395 (×3, 94% O), 400 (×3, 81% O), 414 (62% O), 423 (×3, 54% O), 424 (×3, 65% O), 424 (×3, 70% O), 426 (×2, 53% O), 430 (×2, 65% O), 430 (70% O), 434 (×3, 92% O), 441 (×3, 68% Al), 456 (×3, 93% O), 456 (×3, 66% O), 457 (82% Al), 460 (×3, 66% Al), 496 (×3, 91% O), 499 (69% O), 500 (×3, 55% Al), 504 (×2, 86% O), 511 (×2, 81% O), 516 (×2, 84% O), 520 (×3, 93% O), 527 (×3, 96% O), 543 (100% O), 548 (×3, 61% O), 551 (×3, 71% O), 562 (×3, 72% O), 577 (×3, 83% O), 592 (×2, 75% O), 630 (71% O), 671 (×3, 66% O), 683 (×3, 65% O), 683 (×3, 66% O), 687 (×3, 73% O), 697 (×2, 100% O), 710 (×3, 60% O), 711 (×3, 92% O), 712 (×3, 66% O), 736 (×3, 70% O), 737 (×2, 80% O), 742 (99% O), 743 (×2, 63% O), 745 (×2, 54% O), 765 (100% O), 766 (×3, 82% O), 774 (×3, 65% O), 775 (×3, 79% O), 828 (68% O), 840 (×3, 67% O), 847 (59% O). In a polar crystal these are the transverse frequencies.", "Each element's frequency in cm⁻¹, if one of its atoms moved in every primitive cell, all in step, with the other atoms held, as a root mean square over sites and directions: Y 211, Al 480 and O 504. The root mean square of all the frequencies at Γ, with the three acoustic ones as zero, is 466 cm⁻¹."]}, "run_times": {"this_calculation": ["Our DFT code, PBE+D3 DFPT Γ-point phonons with their ground state (80 atoms, 3×3×3 k-mesh): 13 min on 16 vCPUs (AMD EPYC)."]}}